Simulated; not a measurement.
{"formula": "TiMn2", "space_group": "P6_3/mmc", "property": "orbital make-up of the electronic states", "method": {"name": "r²SCAN, with Löwdin's projections of the states", "program": "our DFT code", "known_error": "In our tests on 61 crystals, our DFT code and VASP agreed within 0.05 eV on a centre and 1 point on a share nine times in ten, but another choice of orbitals often changes a share by 10 to 60% of itself, and typically moves a centre by 0.1 eV, or by 0.3 for an early metal's d and 0.7 for a metal's p."}, "notes": ["Our DFT code projects the states on free atoms' orbitals, made orthogonal by Löwdin's method, and our own script averages over energy, so counts and shares are approximate.", "A shell's centre is the mean energy of the middle 80% of its filled states, over all its element's atoms, and its marks are the means around their 10% and 90% points. Its count includes its share of the bonds, so a formally empty shell has one too.", "Energies are from the Fermi level, and states are counted down to −12 eV, or −17 for Ti 3d. A shell may have gaps between its marks, so its centre is a mean and needn't be a level. Weight in a distant band can pull a mark far out, and the centre too.", "Densities of states are of both spins, and are converged to about 5%, except beside narrow peaks and in dips. Those at the Fermi level are averaged over about 0.1 eV, so beside a steep edge they take in its tail.", "The rest of the states lies in shells that aren't named, such as most elements' outer s, or in no orbital, as between the atoms. Most metals' empty p shells aren't projected on, so their neighbours' counts and shares take in part of that weight.", "The remaining notes are on the crystal's structure and ground state.", "r²SCAN can give a metal moments that are too large, or that the real one lacks, and can choose the wrong order."], "caution": "The crystal's structure or ground state is in some doubt; see the notes after the results.", "structure": {"cell": {"a": 4.985, "c": 7.91}, "sites": [["Ti", "4f", "1/3", "2/3", 0.0695], ["Mn", "2a", 0, 0, 0], ["Mn", "6h", 0.8277, 0.6554, 0.25]], "relaxed_in": "r²SCAN", "starting_structure": "a measured one from the Crystallography Open Database"}, "values": {"filled_shells": {"Ti 3d": {"electrons_per_atom": 2.9, "centre_eV": -1.46, "lower_mark_eV": -3.7, "upper_mark_eV": -0.4}, "Mn 3d": {"electrons_per_atom": 5.7, "centre_eV": -2.71, "lower_mark_eV": -4.0, "upper_mark_eV": -0.8}}, "states_at_the_fermi_level_per_eV_per_atom": 0.56, "mean_states_per_eV_per_atom_in_ranges_from_the_fermi_level": {"−1.5 to 0 eV": 1.08, "−0.3 to 0 eV": 0.65, "0 to 0.3 eV": 0.44, "0 to 1.5 eV": 1.18}, "shares_at_the_fermi_level_percent": {"Mn 3d": 44, "Ti 3d": 37, "the rest": 20}, "states_at_the_fermi_level_per_eV_per_atom_of_its_element": {"Ti 3d": 0.61, "Mn 3d": 0.37}}, "ground_state": {"method": "r²SCAN", "program": "our DFT code", "energy_above_hull_meV_per_atom": 0, "magnetic_order": "antiferromagnetic"}, "notes_on_the_results": {"notes": ["Within 1.5 eV of the Fermi level the density of states, per eV and atom and averaged over about 0.1 eV, is highest (1.88) at −0.70 eV. It stays above half of that from −1.08 to −0.38 eV. Within 1.5 eV of the Fermi level it is lowest (0.40) at +0.20 eV.", "The remaining notes are on the crystal's structure and ground state.", "Its volume ends 6% larger than in the measured structure from which it began, which is beyond the usual error.", "In its magnetic order, a distortion strains the crystal by up to 1.7% and shifts atoms by up to 0.09 Å, which is averaged out in the structure that is given."]}, "run_times": {"this_property": ["Our DFT code, r²SCAN single point with density of states (24 atoms, 175 k-points, 936-point k-mesh for the density of states, spin-polarised): 5.0 min on 16 vCPUs (Intel Xeon)."]}}